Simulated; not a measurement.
{"formula": "Al4C2SeS", "space_group": "I-4", "property": "point defect", "of": {"defect": "Mg on Al's site"}, "method": {"name": "HSE06 supercell at one k-point, with the atoms held where r²SCAN left them after a search in PBEsol, and corrected for its size", "program": "VASP 6.6.1, with our DFT code for the band gap and the permittivities, and pydefect 0.10.1 for the correction", "known_error": "Only two deep acceptors' levels were checked, which were 0.06 and 0.13 eV deeper than measured."}, "notes": ["Charges from +1 to −1 were calculated, in a supercell of 64 atoms whose images lie 10.2 Å apart. There, at one mean-value k-point, away from Γ, VASP relaxed eight defect structures with PBEsol, and then, with r²SCAN, the best at each charge that the defect held. A relaxation stops, often at its first step in the second functional, once it is predicted to gain under 4 meV more in the first or 8 meV in the second, and that gain is counted. One that runs out of steps may have up to 50 meV left. The size correction (after Kumagai and Oba) uses a static permittivity of 9.1 to 10.9 by axis.", "Only the nearest neighbours are listed, so longer bonds may be left out.", "The remaining notes are on the crystal's structure and ground state.", "The gap in r²SCAN is typically 20 to 30% too narrow, by our tests."], "values": {"host_band_gap_eV": 2.29, "stable_charges": [0, -1], "transition_levels": [{"charges": "0/-1", "above_valence_band_eV": 0.84, "below_conduction_band_eV": 1.45}]}, "structure": {"cell": {"a": 5.099, "c": 9.741}, "sites": [["Al", "8g", 0.1685, 0.2448, 0.1273], ["C", "2a", 0, 0, 0], ["C", "2c", 0, 0.5, 0.25], ["Se", "2b", 0, 0, 0.5], ["S", "2d", 0, 0.5, 0.75]], "relaxed_in": "r²SCAN", "starting_structure": "a calculated one from the Open Quantum Materials Database"}, "ground_state": {"method": "r²SCAN", "program": "our DFT code", "energy_above_hull_meV_per_atom": 8, "magnetic_order": "none"}, "notes_on_the_results": {"notes": ["VASP then ran HSE06 on three of the defect's structures and on the perfect cell, with the atoms held. Those are the states that were stable in r²SCAN or might become so, and the hybrid hasn't tested any other charge. The valence-band top is the perfect cell's highest level, moved by r²SCAN's step from its k-point to the true top, and the gap of 2.3 eV is HSE06's by our DFT code.", "As the Fermi level rises through the gap, the defect's charge goes from 0 to −1. (0/−1) lies 0.84 eV above the valence-band top and 1.45 eV below the conduction-band bottom. No positive state was found to be stable in the gap.", "Counting from the valence-band top, the study from r²SCAN's energies, in the same gap, has (0/−1) at 0.98 eV.", "At a charge of −1, it has 2 C at 2.11 Å, 1 S at 2.52 Å and 1 Se at 2.55 Å, where Al had 2 C at 1.96 Å, 1 S at 2.42 Å and 1 Se at 2.47 Å. At a charge of 0, with one unpaired electron and 56% of the atoms' spin on one C, it has 2 C at 2.10 to 2.22 Å, 1 S at 2.47 Å and 1 Se at 2.54 Å, where Al had 2 C at 1.96 Å, 1 S at 2.42 Å and 1 Se at 2.47 Å."]}, "run_times": {"this_property": ["Our DFT code, r²SCAN single point (8 atoms, 75 k-points): 5 s on 4 vCPUs (AMD EPYC).", "Our DFT code, HSE06 single point with band energies (8 atoms, 75 k-points, bands at 2 k-points): 40 s on 16 vCPUs (AMD EPYC).", "Our DFT code, r²SCAN single point with band energies (8 atoms, 128 k-points, bands at 4 k-points): 7 s on 4 vCPUs (AMD EPYC).", "Our DFT code, r²SCAN DFPT Γ-point phonons, permittivity and Born charges with their ground state (8 atoms, 128 k-points, further k-points of its own for the field's response): 23 s on 16 vCPUs (AMD EPYC).", "pydefect, finite-size charge corrections, 14 runs: 2 to 3 s each on 4 vCPUs, summing to 32 s.", "Its runs, timed or not, include those on the perfect crystal, and the semilocal search for the defect's structures."]}}